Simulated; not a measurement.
{"formula": "ScAsSe", "space_group": "I4/mmm", "property": "optical response and colour of a metal", "method": {"name": "r²SCAN", "program": "dft", "known_error": "In our tests on 21 metals, its reflectance near 633 nm missed the measured one by 4 percentage points in the median, but by 19 to 28 in copper, TiN and AuAl₂, and in an earlier test by 38 in VN."}, "notes": ["The spectrum is that of independent particles, without local fields or spin–orbit coupling. The free electrons' damping isn't calculated, but taken as 0.1 eV. The transitions between bands are smeared by 0.1 eV, and their lifetimes, which would smooth peaks and dips, are left out.", "The lowest plasmon is taken as the first energy at which ε₁ rises through zero with an ε₂ under 2, or under 5 if that zero is sharp. The strongest peak of energy loss can lie far higher. Over 8 eV ε₁ often grazes zero, so the plasmon can be many eV wide, and another zero could have counted. Its energy hasn't been tested against measurement."], "structure": {"cell": {"a": 3.752, "c": 16.796}, "sites": [["Sc", "4e", 0, 0, 0.1407], ["As", "4c", 0, 0.5, 0], ["Se", "4e", 0, 0, 0.3116]], "relaxed_in": "r²SCAN", "starting_structure": "a calculated one from the Alexandria database"}, "values": {"unscreened_plasma_energy_of_free_electrons_eV": 4.79, "least_unscreened_plasma_energy_over_polarisations_eV": 0.55, "polarisation_of_plasmon_and_onset": "across c", "lowest_plasmon_eV": 18.79, "interband_onset_eV": null, "reflectance_percent": {"450 nm": 44, "550 nm": 48, "633 nm": 41, "650 nm": 42}, "permittivity_at_633_nm": {"ε1": 5.6, "ε2": 10}, "dip_in_reflectance": {"wavelength_nm": 630, "reflectance_percent": 41}, "interband_ε2": {"0.5 eV": 10, "0.75 eV": 4.8, "1 eV": 6.4, "1.25 eV": 13, "1.5 eV": 11, "2 eV": 11, "3 eV": 13, "5 eV": 9.2}, "colour_CIELAB": {"L*": 74, "a*": -4, "b*": 3, "C*": 5}, "sunlight_absorbed_by_an_opaque_piece_percent": 46, "daylight_through_a_10_nm_film_percent": 30, "width_of_hyperbolic_range_eV": 0.79, "absorption_of_a_small_sphere_in_water_um2_per_um3": {"400 to 700 nm": 15, "700 to 1350 nm": 6.0}, "mean_interband_ε2_from_800_to_2500_nm": 8.8}, "ground_state": {"method": "r²SCAN", "program": "dft", "energy_above_hull_meV_per_atom": 90, "magnetic_order": "none"}, "notes_on_the_results": {"notes": ["A reflectance is a flat surface's at normal incidence, and the colour is that of its mirror reflection in daylight. They and ε are means over polarisations. The film is free-standing, and the sunlight is AM1.5G. The sphere is far smaller than the wavelength, and a value for a range is a mean over photon energy. The dip is the lowest clear local minimum from 390 to 750 nm, and its place is only rough.", "The crystal is so anisotropic that the film is calculated from the whole tensor of ε, and not from its mean. The film's value is the daylight that passes through flat grains which are much wider than the wavelength, averaged over all their orientations, for unpolarised light that falls face on. A single crystal 10 nm thick would pass 28 to 34%, depending on its orientation. A film whose grains are far smaller than its thickness would pass 31%, by Bruggeman's effective medium. We haven't tested either model of the grains against a measured film, and grains of a size between them can give a value outside both.", "The free electrons' plasma energy is 4.79 eV (5.9 across c and 0.5 along c). The plasmon is given for light polarised across c, where the crystal conducts best. That polarisation's ε₁ first rises through zero at 1.92 eV, but with an ε₂ of 11 that is too damped to count as a plasmon. The lowest zero that is sharp, or has little loss, is the plasmon at 18.79 eV. By axis, the lowest plasmons are: none under 8 eV (a zero at 1.92 eV is too damped) across c and 7.07 eV along c.", "Up to 8 eV, the mean ε₂ of the transitions between bands has local peaks of 15 at 1.2 eV and 15 at 3.8 eV. For light polarised across c, the ε₂ of the transitions between bands is already over 1 at 0.3 eV, the lowest energy that is looked at, so no onset is given. A clear window, in which it stays under 1 just above the plasmon, is looked for only where the plasmon lies under 5 eV.", "At 633 nm, depending on the polarisation, it reflects 44% across c and 37% along c, a contrast of 7 points.", "Between 0.5 and 5 eV, a small sphere of it in water absorbs with its most prominent peak at 1.84 eV, where its cross-section for each volume is 13 μm² per μm³ and ε is −2.1 + 11i for the polarisation that absorbs most. By 5 eV that cross-section has risen further, to 57. The sphere's plasmon needs ε₁ near −3.5 and a small ε₂.", "From 0.3 eV, the lowest energy that is looked at, to 1.09 eV the crystal is hyperbolic: ε₁ is negative for one polarisation and positive for another, and in both larger in size than ε₂. The loss matters least at 0.66 eV, where ε is −99 + 18i across c and 17 + 2.7i along c. Its upper end is set by the negative ε₁, and just beyond it ε is −15 + 16i across c.", "The remaining notes are on the crystal's structure and ground state.", "Another structure of this formula, one built by analogy in space group P4/nmm, lies 26 meV per atom below the crystal."]}, "run_times": {"this_property": ["r²SCAN single point with independent-particle optics (6 atoms, 512 k-points, 87 bands, k·p interpolation between the k-points): 57 s on 4 vCPUs (AMD EPYC)."]}}